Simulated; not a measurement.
{"material": "ScAg on GaN(000-1)", "family": "contacts to nitride semiconductors", "design": {"semiconductor": "GaN", "face": "(000-1)", "contact": "ScAg"}, "name": "ScAg on GaN(000-1)", "semiconductor": "GaN", "semiconductor_face": "(000-1)", "contact": "ScAg", "contact_structure": "relaxed from COD 1509537", "contact_space_group": "Pm-3m", "spin": "none, so any magnetic order is left out", "terminating_element": null, "segregated_element": null, "method": "Periodic cells of alternating semiconductor and contact, each with two interfaces and its own orientation of the contact, which takes the strain. The learned potential PET-MAD chose each cell's endings and arrangement. Our DFT code then relaxed all but the semiconductor's middle in r²SCAN (PAW, 480 eV). A barrier joins r²SCAN's Fermi level to the bulk's HSE06 band edges through the electrostatic potential in that middle, with spin–orbit coupling in the valence edge. It is the named face's, and the interface energy is the mean of that face's and the opposite one's. The interface energy is against the bulk semiconductor and the strained contact, whose strain energy is the learned potential's, at the chemical potentials given, which are in the middle of any range that is left free, and against the pure element for any added atoms. That with no reservoir has each cell at the potentials that favour it least, of those that the two crystals allow. A relaxation has settled once its forces are under 0.12 eV/Å and the next step promises under 0.03 eV, or once they are under 0.35 eV/Å and two steps have gained under 0.03 eV.", "check_against_measurements": {"summary": "This method failed its comparison with measurements on such contacts. Against published electron barriers of 13 contacts on GaN and AlN, it was 1.16 eV off (root mean square), though studies of n-type and p-type layers differ by more than that among themselves. Within one study, the difference between two contacts was 1.00 eV off, which is worse than the 0.42 eV of predicting none. AlGaN₂, BN, most compounds and interface energies are unchecked. That comparison came before the search was made to favour stoichiometric faces, and a rerun of most of its cases was still worse than predicting none. The calculated gaps of GaN and AlN are 3.15 and 5.61 eV, against a measured 3.43 (Liu et al., MRS Proceedings) and 6.02 (Physical Review B 82, 075208, 2010). So these values are this method's, and aren't known to be a real contact's.", "properties": {}}, "notes": ["on this polar face the barrier is rough, as the potential's slope in the semiconductor's middle is followed in a straight line to the face", "every interface is clean and at 0 K; the search lets the outer 3 to 4 Å of each crystal mix, which for a reactive metal can take up most or all of the contact, as that may be only 11 Å thick", "the search is short and can miss the lowest arrangement, and the barriers have no image lowering or band bending", "the k-mesh is shifted to leave out the zone's centre, so states at a band's very edge aren't sampled; a negative barrier means that the Fermi level lies in the band, and its size is rough", "VASP supplied the band edges' small steps from the k-mesh to the true extrema, and the spin–orbit shift", "in choosing the cells, any more or less N than a stoichiometric face has was priced at whichever end of the semiconductor's range of chemical potentials favours it least", "the search could add or remove outer atoms, so the element that meets the contact needn't be the one that usually ends this face"], "caution": "Some of these results are doubtful; see the notes after them.", "electron_barrier_eV": 0.65, "hole_barrier_eV": 2.5, "hse06_band_gap_eV": 3.15, "interface_energy_J_per_m2": -0.31, "interface_energy_with_no_reservoir_J_per_m2": 0.22, "values_are": "means over the cells", "cells_without_a_result": 0, "barrier_standard_error_eV": 0.27, "barrier_standard_error_is": "from the 0.27 eV by which such a contact's cells usually scatter", "chemical_potentials_against_the_elements_eV": {"Ga": -0.65, "N": -0.65, "Sc": -0.29, "Ag": -0.29}, "cells": [{"contact_face": "(111)", "contact_strains_percent": [0.8, 0.8], "area_angstrom2": 61.6, "formula": "Ag18Ga58N63Sc21", "electron_barrier_eV": 0.65, "hole_barrier_eV": 2.5, "interface_energy_J_per_m2": -0.31, "rough_electron_barrier_at_the_opposite_face_eV": 0.36, "k_mesh": [4, 4, 1], "largest_force_eV_per_angstrom": 0.091, "relaxation_settled": true, "thickest_mixed_layer_angstrom": 3.6, "contact_atoms": 39, "contact_atoms_over_3.6_angstrom_from_the_semiconductors": 20, "structure_from_the_learned_potential": {"lattice_angstrom": [[6.377, 5.523, 0.0], [-7.971, 2.761, 0.0], [0.719, -0.573, 35.813]], "species": ["Ag", "Ag", "Ag", "Sc", "Ag", "Ag", "Ag", "Sc", "Sc", "N", "Ga", "Sc", "Ga", "Ga", "Ga", "N", "N", "N", "N", "N", "Sc", "N", "Sc", "Sc", "Ga", "Ga", "Ga", "N", "N", "N", "N", "N", "N", "N", "Ga", "Ga", "Ga", "Ga", "Ga", "Ga", "Ga", "Ga", "Ga", "Ga", "Ga", "N", "N", "N", "N", "N", "N", "N", "Ga", "Ga", "Ga", "Ga", "Ga", "Ga", "Ga", "N", "N", "N", "N", "N", "N", "N", "Ga", "Ga", "Ga", "Ga", "Ga", "Ga", "Ga", "N", "N", "N", "N", "N", "N", "N", "Ga", "Ga", "Ga", "Ga", "Ga", "Ga", "Ga", "N", "N", "N", "N", "N", "N", "N", "Ga", "Ga", "Ga", "Ga", "Ga", "Ga", "Ga", "N", "N", "N", "N", "N", "N", "N", "Ga", "Ga", "Ga", "Ga", "Ga", "Ga", "Ga", "N", "N", "N", "N", "N", "N", "N", "Sc", "Ga", "Ga", "Ga", "Ga", "Ga", "N", "N", "N", "N", "N", "N", "N", "Sc", "Sc", "Sc", "Sc", "Ag", "Ag", "Ag", "Ag", "Ag", "Ag", "Sc", "Sc", "Sc", "Ag", "Ag", "Ag", "Sc", "Sc", "Sc", "Ag", "Ag", "Ag", "Sc", "Sc", "Sc"], "cartesian_positions_angstrom": [[4.391, 5.794, -15.554], [-0.149, 5.833, -15.401], [-4.377, 4.341, -15.365], [2.063, 7.22, -13.888], [0.494, 3.548, -13.871], [-1.353, 7.253, -13.446], [-2.229, 4.296, -13.397], [3.417, 3.836, -13.366], [-1.174, 1.368, -13.07], [3.388, 5.912, -13.113], [-4.779, 2.797, -10.876], [-0.032, 5.886, -11.176], [1.229, 2.828, -11.51], [-2.869, 5.657, -11.308], [-1.348, 8.414, -10.965], [3.222, 3.644, -11.308], [-3.4, 4.082, -10.0], [-6.268, 3.977, -10.126], [-1.358, 1.221, -10.651], [-1.618, 6.649, -10.106], [3.161, 5.761, -10.928], [0.263, 4.034, -10.198], [-1.608, 3.252, -10.674], [-4.898, 5.527, -9.44], [-1.629, 6.513, -8.178], [-1.558, 1.013, -8.502], [0.11, 3.829, -8.226], [-1.556, 2.81, -7.691], [3.177, 5.532, -8.844], [-3.275, 5.671, -7.513], [1.685, 2.892, -7.55], [-4.789, 2.785, -7.526], [-1.684, 8.384, -7.582], [0.033, 5.643, -7.564], [1.471, 6.618, -8.608], [-3.199, 3.768, -8.041], [3.199, 4.372, -7.344], [-6.422, 3.717, -8.087], [-4.787, 2.745, -5.541], [-3.182, 5.522, -5.489], [-1.572, 2.761, -5.58], [0.026, 5.564, -5.578], [-0.041, 0.021, -5.554], [1.594, 2.759, -5.503], [3.185, 5.515, -5.38], [-6.394, 3.669, -4.932], [3.188, 3.588, -4.784], [-3.171, 3.662, -4.942], [-1.588, 6.463, -4.925], [-1.588, 0.954, -4.876], [-0.002, 3.707, -4.941], [1.585, 6.46, -4.858], [-6.377, 3.682, -2.917], [3.188, 3.682, -2.917], [-3.188, 3.682, -2.917], [-1.594, 6.443, -2.917], [-1.594, 0.92, -2.917], [0.0, 3.682, -2.917], [1.594, 6.443, -2.917], [-4.783, 2.761, -2.277], [-3.188, 5.522, -2.277], [-1.594, 2.761, -2.277], [0.0, 5.522, -2.277], [0.0, 0.0, -2.277], [1.594, 2.761, -2.277], [3.188, 5.522, -2.277], [-4.783, 2.761, -0.32], [-3.188, 5.522, -0.32], [-1.594, 2.761, -0.32], [0.0, 5.522, -0.32], [0.0, 0.0, -0.32], [1.594, 2.761, -0.32], [3.188, 5.522, -0.32], [-6.377, 3.682, 0.32], [3.188, 3.682, 0.32], [-3.188, 3.682, 0.32], [-1.594, 6.443, 0.32], [-1.594, 0.92, 0.32], [0.0, 3.682, 0.32], [1.594, 6.443, 0.32], [-6.377, 3.682, 2.277], [3.188, 3.682, 2.277], [-3.188, 3.682, 2.277], [-1.594, 6.443, 2.277], [-1.594, 0.92, 2.277], [0.0, 3.682, 2.277], [1.594, 6.443, 2.277], [-4.783, 2.761, 2.917], [-3.188, 5.522, 2.917], [-1.594, 2.761, 2.917], [0.0, 5.522, 2.917], [0.0, 0.0, 2.917], [1.594, 2.761, 2.917], [3.188, 5.522, 2.917], [-4.766, 2.758, 4.873], [-3.18, 5.516, 4.856], [-1.605, 2.774, 4.874], [0.008, 5.533, 4.866], [-0.004, 0.005, 4.859], [1.578, 2.754, 4.848], [3.195, 5.534, 4.856], [-6.371, 3.673, 5.505], [3.177, 3.674, 5.44], [-3.193, 3.696, 5.557], [-1.594, 6.452, 5.512], [-1.59, 0.932, 5.521], [-0.003, 3.689, 5.517], [1.604, 6.438, 5.532], [3.178, 3.666, 7.338], [-6.36, 3.642, 7.425], [-1.618, 6.457, 7.447], [-0.023, 3.692, 7.451], [-1.63, 0.95, 7.469], [1.666, 6.373, 7.483], [-3.192, 3.776, 7.531], [1.59, 2.732, 8.046], [-0.01, 5.55, 8.107], [0.006, 0.032, 8.141], [-1.613, 2.795, 8.123], [3.235, 5.438, 8.126], [-4.766, 2.71, 8.125], [-3.227, 5.622, 8.158], [4.339, 4.415, 9.773], [1.581, 2.783, 9.936], [-0.238, 5.581, 10.004], [0.176, 0.253, 10.07], [-4.715, 2.55, 10.006], [-1.552, 2.771, 10.06], [0.007, 3.743, 10.633], [-1.506, 0.9, 10.667], [-1.527, 6.729, 10.842], [-6.16, 3.71, 10.843], [-3.194, 3.237, 10.977], [2.932, 3.644, 11.034], [1.356, 6.459, 11.204], [-4.442, 4.625, 11.861], [-2.945, 1.407, 11.982], [1.315, 4.506, 12.021], [-0.156, 7.519, 12.282], [-2.005, 5.604, 13.084], [3.368, 4.002, 14.103], [-1.548, 3.017, 14.188], [-4.257, 3.822, 14.6], [-0.851, 0.221, 14.503], [0.464, 5.16, 14.666], [-2.19, 5.657, 15.783], [1.146, 2.337, 15.142], [-3.519, 1.122, 15.517], [-1.524, 3.002, 17.02], [-6.357, 2.226, 15.835], [3.178, 3.903, 16.868], [-0.92, 0.095, 17.518], [0.553, 5.172, 17.574], [-4.26, 3.677, 17.574], [-2.113, 5.598, 18.793], [1.091, 2.044, 17.86], [-3.515, 1.067, 18.826], [-0.96, 2.713, 19.784], [-6.331, 2.663, 19.882], [2.754, 3.514, 19.542]]}, "structure_relaxed_in_r2scan": {"lattice_angstrom": [[6.377, 5.523, 0.0], [-7.971, 2.761, 0.0], [0.852, -0.484, 35.754]], "species": ["Ag", "Ag", "Ag", "Sc", "Ag", "Ag", "Ag", "Sc", "Sc", "N", "Ga", "Sc", "Ga", "Ga", "Ga", "N", "N", "N", "N", "N", "Sc", "N", "Sc", "Sc", "Ga", "Ga", "Ga", "N", "N", "N", "N", "N", "N", "N", "Ga", "Ga", "Ga", "Ga", "Ga", "Ga", "Ga", "Ga", "Ga", "Ga", "Ga", "N", "N", "N", "N", "N", "N", "N", "Ga", "Ga", "Ga", "Ga", "Ga", "Ga", "Ga", "N", "N", "N", "N", "N", "N", "N", "Ga", "Ga", "Ga", "Ga", "Ga", "Ga", "Ga", "N", "N", "N", "N", "N", "N", "N", "Ga", "Ga", "Ga", "Ga", "Ga", "Ga", "Ga", "N", "N", "N", "N", "N", "N", "N", "Ga", "Ga", "Ga", "Ga", "Ga", "Ga", "Ga", "N", "N", "N", "N", "N", "N", "N", "Ga", "Ga", "Ga", "Ga", "Ga", "Ga", "Ga", "N", "N", "N", "N", "N", "N", "N", "Sc", "Ga", "Ga", "Ga", "Ga", "Ga", "N", "N", "N", "N", "N", "N", "N", "Sc", "Sc", "Sc", "Sc", "Ag", "Ag", "Ag", "Ag", "Ag", "Ag", "Sc", "Sc", "Sc", "Ag", "Ag", "Ag", "Sc", "Sc", "Sc", "Ag", "Ag", "Ag", "Sc", "Sc", "Sc"], "cartesian_positions_angstrom": [[4.274, 5.847, -15.56], [-0.292, 5.736, -15.416], [-4.61, 4.281, -15.303], [2.058, 7.188, -13.859], [0.526, 3.734, -13.793], [-1.319, 7.225, -13.413], [-2.3, 4.282, -13.446], [3.458, 3.949, -13.412], [-1.055, 1.402, -13.202], [3.487, 5.991, -13.088], [-4.74, 2.859, -10.928], [-0.014, 5.921, -11.085], [1.177, 2.812, -11.53], [-2.843, 5.694, -11.351], [-1.397, 8.463, -10.992], [3.241, 3.662, -11.334], [-3.382, 4.115, -10.006], [-6.247, 3.98, -10.122], [-1.38, 1.237, -10.502], [-1.628, 6.692, -10.088], [3.193, 5.79, -10.948], [0.249, 4.034, -10.17], [-1.595, 3.252, -10.757], [-4.9, 5.553, -9.49], [-1.631, 6.524, -8.18], [-1.564, 1.004, -8.506], [0.094, 3.818, -8.226], [-1.567, 2.808, -7.636], [3.165, 5.472, -8.842], [-3.276, 5.677, -7.489], [1.69, 2.891, -7.533], [-4.774, 2.781, -7.51], [-1.659, 8.394, -7.559], [0.01, 5.629, -7.535], [1.472, 6.587, -8.584], [-3.196, 3.779, -8.068], [3.195, 4.332, -7.342], [-6.399, 3.713, -8.114], [-4.783, 2.748, -5.546], [-3.18, 5.525, -5.489], [-1.575, 2.762, -5.594], [0.02, 5.561, -5.574], [-0.037, 0.026, -5.563], [1.593, 2.759, -5.508], [3.182, 5.526, -5.403], [-6.391, 3.672, -4.912], [3.188, 3.594, -4.775], [-3.17, 3.667, -4.918], [-1.59, 6.468, -4.903], [-1.586, 0.956, -4.863], [-0.0, 3.702, -4.92], [1.581, 6.463, -4.845], [-6.377, 3.682, -2.917], [3.188, 3.682, -2.917], [-3.188, 3.682, -2.917], [-1.594, 6.443, -2.917], [-1.594, 0.92, -2.917], [0.0, 3.682, -2.917], [1.594, 6.443, -2.917], [-4.783, 2.761, -2.277], [-3.188, 5.522, -2.277], [-1.594, 2.761, -2.277], [0.0, 5.522, -2.277], [0.0, 0.0, -2.277], [1.594, 2.761, -2.277], [3.188, 5.522, -2.277], [-4.783, 2.761, -0.32], [-3.188, 5.522, -0.32], [-1.594, 2.761, -0.32], [0.0, 5.522, -0.32], [0.0, 0.0, -0.32], [1.594, 2.761, -0.32], [3.188, 5.522, -0.32], [-6.377, 3.682, 0.32], [3.188, 3.682, 0.32], [-3.188, 3.682, 0.32], [-1.594, 6.443, 0.32], [-1.594, 0.92, 0.32], [0.0, 3.682, 0.32], [1.594, 6.443, 0.32], [-6.377, 3.682, 2.277], [3.188, 3.682, 2.277], [-3.188, 3.682, 2.277], [-1.594, 6.443, 2.277], [-1.594, 0.92, 2.277], [0.0, 3.682, 2.277], [1.594, 6.443, 2.277], [-4.783, 2.761, 2.917], [-3.188, 5.522, 2.917], [-1.594, 2.761, 2.917], [0.0, 5.522, 2.917], [0.0, 0.0, 2.917], [1.594, 2.761, 2.917], [3.188, 5.522, 2.917], [-4.766, 2.753, 4.882], [-3.181, 5.513, 4.866], [-1.606, 2.77, 4.884], [0.007, 5.53, 4.876], [-0.005, 0.001, 4.868], [1.577, 2.752, 4.856], [3.194, 5.529, 4.866], [-6.371, 3.67, 5.497], [3.177, 3.671, 5.434], [-3.194, 3.692, 5.55], [-1.593, 6.45, 5.506], [-1.589, 0.928, 5.514], [-0.003, 3.686, 5.513], [1.604, 6.434, 5.525], [3.176, 3.66, 7.35], [-6.363, 3.639, 7.432], [-1.615, 6.452, 7.461], [-0.021, 3.687, 7.466], [-1.628, 0.94, 7.482], [1.664, 6.371, 7.495], [-3.194, 3.768, 7.544], [1.589, 2.726, 8.039], [-0.006, 5.543, 8.102], [0.008, 0.028, 8.128], [-1.615, 2.789, 8.114], [3.235, 5.432, 8.107], [-4.769, 2.71, 8.111], [-3.225, 5.615, 8.139], [4.336, 4.398, 9.817], [1.569, 2.752, 9.945], [-0.227, 5.57, 10.024], [0.165, 0.237, 10.083], [-4.732, 2.546, 10.014], [-1.575, 2.76, 10.069], [-0.003, 3.718, 10.626], [-1.534, 0.88, 10.644], [-1.545, 6.717, 10.823], [-6.17, 3.691, 10.828], [-3.213, 3.233, 10.965], [2.924, 3.607, 11.006], [1.338, 6.434, 11.164], [-4.434, 4.614, 11.913], [-2.963, 1.382, 12.0], [1.316, 4.485, 12.039], [-0.146, 7.497, 12.298], [-2.039, 5.67, 13.117], [3.35, 4.052, 14.052], [-1.56, 3.06, 14.085], [-4.307, 3.845, 14.628], [-0.871, 0.258, 14.55], [0.432, 5.235, 14.638], [-2.184, 5.705, 15.804], [1.11, 2.362, 15.141], [-3.553, 1.174, 15.446], [-1.466, 3.031, 16.878], [-6.369, 2.278, 16.024], [3.135, 3.883, 16.784], [-1.028, 0.137, 17.504], [0.558, 5.17, 17.526], [-4.178, 3.744, 17.588], [-2.128, 5.653, 18.827], [1.098, 2.003, 17.855], [-3.567, 1.122, 18.863], [-1.06, 2.819, 19.667], [-6.335, 2.424, 19.587], [2.768, 3.607, 19.471]]}}], "notes_on_the_results": {"notes": ["in cell 1 one or more of the contact's atoms have at least four N neighbours, as in their nitride, which the mixed layer's thickness can miss; the barrier is that of this reacted interface", "in cell 1 the two interfaces together hold much more N than the semiconductor's formula gives, as the search could add and remove atoms; a real contact with less N to draw on could have another barrier", "in its cell the two crystals have mixed, so the interface isn't abrupt: the barrier there is that of the mixed layer found, and not of the contact's own crystal and face, and the interface energy includes the heat of that reaction, as far as this thin cell and short search let it go", "the search could add or remove atoms at the chemical potentials given, as if from a reservoir, and the interface energy includes what that gained; had the two crystals been their only source, with pure elements left over, the same cells would give 0.22 J/m², or less if those elements reacted in turn"]}, "run_times": ["structure search with the learned potential PET-MAD (160 atoms): 891 s on 16 vCPUs (AMD EPYC).", "r²SCAN relaxation in our DFT code (160 atoms): 511 s on 16 vCPUs (AMD EPYC).", "r²SCAN single point in our DFT code (160 atoms): 926 s on 16 vCPUs (AMD EPYC)."]}